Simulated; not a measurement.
{"formula": "K3PuI6", "space_group": "P2_1/c", "property": "relaxed structure and formation energy", "method": {"name": "r²SCAN+U (U = 1 eV on Pu)", "program": "dft", "known_error": "On 18 oxides and halides of Np and Pu in our tests, each left out of the fit of its elements' energies, it missed measured formation enthalpies by 0.04 eV per atom on average, but, partly against estimated enthalpies, it put some halides 0.05 to 0.27 too low."}, "notes": ["A learned potential took the relaxation's first steps, and DFT finished it. No distortion of lower symmetry was looked for, except any that an order of spins or orbitals brings, so the crystal may be unstable against one.", "The values with spin–orbit coupling rest on a further run, with no atom moved and the spins started along c. All the others leave it out.", "The hull is built from a list of measured and predicted phases of these elements, in the same method. Most of those were relaxed by a learned potential and then loosely by DFT, which in a few left the potential's cell as it was.", "The energies of the metals with a U, and of O₂, F₂ and Cl₂, each have a shift that is fitted to measured formation enthalpies.", "The density takes Pu's mass number as 244.", "A label such as K1 counts that element's sites, in the structure's order.", "The formation energy is relative to bcc K, Pu's fitted energy and solid I₂.", "Our list of phases has no other structure of this formula, so none was compared.", "The moments on plutonium are the spins alone, without the orbital moment, which opposes the spin and is usually as large or larger. The real moments on plutonium, and their order, may be quite different, or they may vanish. With five 5f electrons plutonium's real moment is about 1 μB at most, and with six it is zero, so a larger spin here doesn't mean a larger real moment.", "Plutonium has no stable isotope, so this crystal is radioactive.", "The formation energy isn't corrected for spin–orbit coupling.", "In our tests on NpO₂ and PuO₂, the gap in r²SCAN+U was 0.9 to 1.4 eV too narrow (against the measured gaps in McCleskey et al., J. Appl. Phys. 113, 013515, 2013).", "With spin–orbit coupling a gap in r²SCAN+U is usually too narrow, so it needn't be nearer the real one than the gap without.", "r²SCAN+U can choose the wrong magnetic order, or give one to a crystal that really has none."], "caution": "Some of these results are doubtful; see the notes after them.", "structure": {"cell": {"a": 8.213, "b": 9.113, "c": 14.587, "beta": 123.36}, "sites": [["K", "2a", 0, 0, 0], ["K", "4e", 0.2055, 0.0997, 0.7483], ["Pu", "2d", 0.5, 0, 0.5], ["I", "4e", 0.1236, 0.1731, 0.4349], ["I", "4e", 0.2718, 0.7038, 0.4274], ["I", "4e", 0.4077, 0.0508, 0.2649]], "relaxed_in": "r²SCAN+U (U = 1 eV on Pu)", "before_relaxation": {"source": "a calculated one from the Alexandria database", "space_group": "P2_1/c", "cell": {"a": 8.348, "b": 9.159, "c": 14.852, "beta": 123.96}, "sites": [["K", "2a", 0, 0, 0], ["K", "4e", 0.2093, 0.0926, 0.7483], ["Pu", "2d", 0.5, 0, 0.5], ["I", "4e", 0.1327, 0.177, 0.433], ["I", "4e", 0.2673, 0.7085, 0.4278], ["I", "4e", 0.4072, 0.0542, 0.2682]]}}, "values": {"formation_energy_eV_per_atom": -1.628, "energy_above_hull_meV_per_atom": 6, "band_gap_eV": 1.85, "gap_is_direct": false, "least_direct_gap_eV": 1.87, "density_g_per_cm3": 4.09, "volume_Å3_per_atom": 45.59, "magnetic_order": "ferromagnetic", "kind_of_order_is_decided_in_this_method": false, "net_moment_μB_per_formula_unit": 5.0, "band_gap_with_spin_orbit_eV": 1.68, "dimensions_of_bonding": 3, "is_polar": false, "nearest_neighbours_Å": {"Pu–I": 3.11, "K–I": 3.44}, "neighbours": {"K1": "6 I (2 at 3.44, 2 at 3.48 and 2 at 3.49 Å) [KI₆ octahedron, angles 87 to 93°]", "K2": "8 I (6 at 3.54 to 3.76 and 2 at 4.29 to 4.40 Å) [1 more I at 5.12 Å]", "Pu": "6 I (2 at 3.11 and 4 at 3.12 Å) [PuI₆ octahedron]", "I1": "1 Pu at 3.12 Å and 4 K (3 at 3.44 to 3.76 and 1 at 4.29 Å)", "I2": "1 Pu at 3.12 Å and 3 K (1 at 3.49, 1 at 3.63 and 1 at 3.75 Å)", "I3": "1 Pu at 3.11 Å and 3 K (1 at 3.48, 1 at 3.54 and 1 at 3.56 Å)"}, "lowest_mixture_of_other_formulas": [{"formula": "K2PuI5", "space_group": "Pnma", "share_of_atoms": 0.8, "formation_energy_eV_per_atom": -1.615, "structure_is_by_analogy": true}, {"formula": "KI", "space_group": "Fm-3m", "share_of_atoms": 0.2, "formation_energy_eV_per_atom": -1.71, "structure_is_from": "the Materials Project"}], "energy_above_that_mixture_meV_per_atom": 6}, "notes_on_the_results": {"notes": ["The relaxed crystal is itself among the listed phases, one from Alexandria.", "The magnetic order is undecided, since the lowest states are too close to rank with confidence. The spins lie 8.2 Å or more apart and hardly couple, so they would be paramagnetic at all but the lowest temperatures.", "The gap depends on the order: in r²SCAN+U and on the same k-points, another state, with opposed spins and no net moment, has a gap that is 0.07 eV wider.", "Occupations of the f shells' natural orbitals, out of 1 for each spin, with U = 1 eV on Pu: Pu, majority 1.00 × 4, 0.99, 0.09, 0.08 and minority 0.04 × 2, 0.03, 0.01 × 3, 0.00. These 5f orbitals are found without spin–orbit coupling, which would mix them, so the real states are combinations of them.", "The electrons with a U may settle in several states, and this is the lowest that a search found in this cell.", "The band gap is indirect, from Γ to the zone-boundary point k = (0, 0.5, 0). Both edges of the gap belong to the majority spin. The least direct gap within one spin lies at Γ. Here k is in the reciprocal axes of the conventional cell.", "Its band edges weren't searched for again with spin–orbit coupling, so its gap with that may be too wide."]}, "run_times": {"relaxation_and_ground_state": ["The learned potential PET-OMat, first guess at the structure, which DFT may not use (20 atoms): 11 s on 4 vCPUs (AMD EPYC).", "r²SCAN+U single point, with its SCF unconverged (20 atoms, 12 k-points, spin-polarised): 15 min on 4 vCPUs (Intel Xeon).", "r²SCAN+U single point, 7 runs (spin-polarised): from 43 s (20 atoms, 18 k-points, light settings) to 3.0 min (20 atoms, 12 k-points) on 16 vCPUs, summing to 10 min.", "r²SCAN+U single point, 4 runs (20 atoms, spin-polarised): from 1.9 min (8 k-points, light settings) to 3.7 min (12 k-points) on 4 vCPUs (Intel Xeon), summing to 9.6 min.", "r²SCAN+U search for the lowest filling of the orbitals, 2 runs (20 atoms, 4 k-points, spin-polarised, light settings): 2.9 to 3.8 min each on 4 vCPUs (Intel Xeon).", "r²SCAN+U relaxation, 5 runs (spin-polarised): from 10 min (20 atoms, 48 k-points, 2 steps) to 90 min (40 atoms, 24 k-points, 2 steps) on 16 vCPUs (Intel Xeon), summing to 2.6 h.", "r²SCAN+U single point with band energies, 3 runs (20 atoms, spin-polarised): from 92 s (8 k-points, bands at 16 k-points) to 4.2 min (48 k-points, bands at 50 k-points) on 16 vCPUs (Intel Xeon), summing to 9.7 min.", "r²SCAN+U+SOC single point with band energies (20 atoms, 8 k-points, bands at 16 k-points): 60 min on 16 vCPUs (Intel Xeon).", "Together these used 64 vCPU-hours."]}}